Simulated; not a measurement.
{"formula": "Fe5W(PO4)6", "space_group": "P1", "property": "band gap and magnetic moments under pressure", "method": {"name": "r²SCAN+U (U = 2.5 eV on Fe and 3 eV on W), from cells of slightly less and more volume with the shape and atoms relaxed, at 0 K", "program": "dft", "known_error": "In our tests of r²SCAN on nine mostly stiff crystals without moments, the gap's dE/d ln V was on average 1.0 eV from the measured one and its dE/dP 7 meV per GPa, though a soft crystal's error per GPa can be many times that, and those tests say nothing of a magnet's slopes."}, "notes": ["The slopes leave out spin–orbit coupling, which can change them.", "The remaining notes are on the crystal's structure and ground state.", "The gap in r²SCAN+U may be too narrow, but a U on Mo or W can also open a gap in a crystal that is really a metal.", "The magnetic orders were compared without spin–orbit coupling, which is strong on W, and can change which is lowest.", "r²SCAN+U can choose the wrong magnetic order, or give one to a crystal that really has none.", "With a U, an order of the d orbitals can distort a crystal far more than it really does."], "caution": "The crystal's structure or ground state is in some doubt; see the notes after the results.", "structure": {"cell": {"a": 8.447, "b": 8.522, "c": 8.527, "alpha": 60.73, "beta": 61.03, "gamma": 61.02}, "sites": [["Fe", "1a", 0, 0, 0], ["Fe", "1a", 0.1407, 0.1432, 0.1412], ["Fe", "1a", 0.5007, 0.5021, 0.501], ["Fe", "1a", 0.6428, 0.6457, 0.6446], ["Fe", "1a", 0.7858, 0.7906, 0.7906], ["W", "1a", 0.287, 0.2899, 0.2895], ["P", "1a", 0.0969, 0.6934, 0.3984], ["P", "1a", 0.1886, 0.6076, 0.8917], ["P", "1a", 0.3967, 0.0997, 0.694], ["P", "1a", 0.603, 0.8934, 0.1889], ["P", "1a", 0.6936, 0.3989, 0.1004], ["P", "1a", 0.8895, 0.1906, 0.607], ["O", "1a", 0.0289, 0.6369, 0.8363], ["O", "1a", 0.0547, 0.2129, 0.4067], ["O", "1a", 0.0874, 0.8828, 0.2342], ["O", "1a", 0.1443, 0.531, 0.3277], ["O", "1a", 0.1473, 0.7587, 0.963], ["O", "1a", 0.2087, 0.4082, 0.0579], ["O", "1a", 0.2346, 0.0859, 0.8849], ["O", "1a", 0.2534, 0.6452, 0.4675], ["O", "1a", 0.3255, 0.1446, 0.5321], ["O", "1a", 0.3854, 0.5884, 0.7362], ["O", "1a", 0.4011, 0.0586, 0.21], ["O", "1a", 0.4628, 0.2578, 0.6451], ["O", "1a", 0.532, 0.3254, 0.1462], ["O", "1a", 0.5535, 0.906, 0.7007], ["O", "1a", 0.5853, 0.7359, 0.3831], ["O", "1a", 0.6322, 0.8402, 0.0296], ["O", "1a", 0.6444, 0.4648, 0.2575], ["O", "1a", 0.6973, 0.5562, 0.9075], ["O", "1a", 0.7337, 0.386, 0.5855], ["O", "1a", 0.7545, 0.9668, 0.1479], ["O", "1a", 0.836, 0.0304, 0.6369], ["O", "1a", 0.8863, 0.237, 0.0887], ["O", "1a", 0.9012, 0.699, 0.5535], ["O", "1a", 0.9613, 0.1505, 0.7583]], "relaxed_in": "r²SCAN+U (U = 2.5 eV on Fe and 3 eV on W)", "starting_structure": "a calculated one from the Materials Project"}, "values": {"gap_slope_with_pressure_meV_per_GPa": null, "gap_slope_with_log_volume_eV": null, "least_direct_gap_slope_with_log_volume_eV": null, "log_moment_slope_with_log_volume": null, "hydrostatic_bulk_modulus_GPa": null}, "ground_state": {"method": "r²SCAN+U", "program": "dft", "energy_above_hull_meV_per_atom": 25, "band_gap_eV": 1.64, "band_gap_with_spin_orbit_eV": 1.57, "magnetic_order": "ferrimagnetic", "kind_of_order_is_decided_in_this_method": false}, "notes_on_the_results": {"notes": ["Under pressure the cell's shape doesn't follow smoothly, so the numbers that follow may be far off, and don't count as results. With 2% less and more volume (steps of 0.02 in ln V), and the shape and atoms relaxed, in the same magnetic order, the pressure changes by +2.89 and −2.75 GPa, which is a bulk modulus of 141 GPa. Each 1% of volume changes a by 0.14%, b by 0.56% and c by 0.53%, and the angles too. The r²SCAN+U gap changes by −59 meV when squeezed and by +48 meV when stretched. Those make no single slope. The squeezed side alone gives a dE/d ln V of 2.97 eV and the stretched side 2.41, and neither counts as a result. The least direct gap changes by −59 meV when squeezed and by +47 meV when stretched. Those make no single slope. The squeezed side alone gives a dE/d ln V of 2.95 eV and the stretched side 2.36, and neither counts as a result. The integral of the spin density's size, which is 0.66 μB per atom, changes by −0.08% when squeezed and by +0.08% when stretched, so d ln m/d ln V is 0.04. The net moment doesn't change.", "The remaining notes are on the crystal's structure and ground state.", "The crystal's structure is within 0.1 Å of space group R3.", "The crystal's relaxation began in space group R3 with 36 atoms in the primitive cell, and didn't keep that symmetry.", "The magnetic order is undecided, since the lowest states are too close to rank with confidence."]}, "run_times": {"this_property": ["r²SCAN+U relaxation in a fixed cell, 11 runs (36 atoms, 108 k-points, spin-polarised): from 3.8 min (2 steps) to 51 min (12 steps) on 16 vCPUs, summing to 3.0 h.", "r²SCAN+U single point with band energies, 3 runs (36 atoms, 108 k-points, bands at 50 k-points, spin-polarised): 1.8 to 3.5 min each on 16 vCPUs (AMD EPYC), summing to 8.6 min.", "Together these used 51 vCPU-hours."]}}